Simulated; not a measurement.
{"formula": "YbS", "space_group": "Fm-3m", "property": "relaxed structure and ground state", "method": {"name": "BEEF-vdW", "program": "VASP 6.6.1", "in_general": "The crystal is relaxed with density functional theory in VASP, a plane-wave PAW code, using BEEF-vdW, a nonlocal van der Waals functional that was trained on molecules, solids and surfaces, with spin. DFT starts from a learned potential's guess (PET-MAD or PET-OMat) where that lies near the starting structure, and from the starting structure too where the guess goes far. A few collinear magnetic orders are tried wherever a moment survives, and the relaxation keeps the starting symmetry unless such an order lowers it. All this is at 0 K, for perfectly ordered crystals, without zero-point energy, spin–orbit coupling or a Hubbard U. VASP gives the energies, forces and stresses, and our own optimiser moves the atoms and the cell, with the stress corrected for the finite cutoff."}, "notes": ["Yb's 4f electrons are in the valence. Functionals often place such levels poorly, and we haven't tested BEEF-vdW on them."], "structure": {"cell": {"a": 5.668}, "sites": [["Yb", "4a", 0, 0, 0], ["S", "4b", 0.5, 0.5, 0.5]], "relaxed_in": "BEEF-vdW", "starting_structure": "a measured one from the Crystallography Open Database", "before_relaxation": {"space_group": "Fm-3m", "cell": {"a": 5.677}, "sites": [["Yb", "4a", 0, 0, 0], ["S", "4b", 0.5, 0.5, 0.5]]}}, "values": {"volume_Å3_per_atom": 22.76, "density_g_per_cm3": 7.48, "formation_energy_eV_per_atom": -2.129, "band_gap_eV": 0.0, "magnetic_order": "none"}, "measured": ["Measured at an unlisted temperature: a = 5.677 Å (Valence Instab. Relat. Narrow-Band Phenom., Proc. Int. Conf., page 61, 1977; COD 1538573). The relaxed volume is 0.5% smaller."], "notes_on_the_results": {"notes": ["Relaxed YbS: space group Fm-3m, 2 atoms in the primitive cell, 22.76 Å³ per atom, 7.48 g/cm³", "Neighbours: Yb has 6 S at 2.83 Å [YbS₆ octahedron]. S has 6 Yb at 2.83 Å.", "Formation energy: −2.129 eV per atom, from fcc Yb (space group Fm-3m) and orthorhombic S₈ (space group Fddd).", "Magnetism: no moments. No lower state came from starting with parallel spins.", "Band gap (BEEF-vdW): none, so it is a metal. The density of states at the Fermi level, averaged over about 0.1 eV, is 0.37 per eV per atom."]}, "run_times": {"this_calculation": ["VASP, BEEF-vdW single point, 3 runs (2 atoms, light settings): from 20 s (1,024 k-points) to 29 s (1,024 k-points, spin-polarised) on 16 vCPUs (AMD EPYC), summing to 70 s.", "The learned potential PET-OMat, finite-difference Hessian to precondition DFT's relaxation, 2 runs (2 atoms): 8 to 9 s each on 4 vCPUs (AMD EPYC).", "VASP, BEEF-vdW relaxation, 2 runs (2 atoms): 84 s (13×13×13 k-mesh, 3 steps) and 1.7 min (1,024 k-points, 4 steps) on 16 vCPUs (AMD EPYC).", "VASP, BEEF-vdW single point with band energies (2 atoms, 1,024 k-points, bands at 96 k-points): 37 s on 16 vCPUs (AMD EPYC).", "Together these used 79 vCPU-minutes."]}}